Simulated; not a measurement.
{"title": "Electromigration barriers: the Si adatom on IrSi(010)", "crystal": {"formula": "IrSi", "structure": "MnP type", "space group": "Pnma (62)", "r²SCAN conventional cell's edges in Å, and its angles": [5.542, 3.253, 6.27, 90.0, 90.0, 90.0]}, "face": "An ideal cut, bare and relaxed, with no search for a reconstruction or segregation. It has Ir and Si outermost.", "method": "Plane-wave PAW DFT, in a periodic slab of 96 atoms, 8.1 Å thick, with its lowest layers held, about 15 Å of vacuum and a dipole correction, at the perfect crystal's lattice at 0 K, with no spin–orbit coupling or zero-point energy. The learned potential PET-MAD proposed the starting structures, and gives none of the values. Structures and vibrations are r²SCAN's, without spin, with 0.25 eV of Gaussian smearing and k-points about 0.25 Å⁻¹ apart. Energies are single points on an interpolated mesh that is twice as fine, extrapolated from 0.15 eV of smearing to none, each with a search for lower electronic and magnetic states at 0.25 Å⁻¹. PBEsol and RPBE take those structures, scaled to their own volumes of the crystal. The smooth cutoff's middle is 570 eV in r²SCAN and 360 eV in the others. The vibrations of form 2 were run separately, in 13 minutes on an H100, and aren't among its listed runs.", "lab_check": "This method missed its lab check. The main method differed from 11 measured barriers of a metal's own adatom, on faces of Al, Cu, Ir, Rh and W, by 22% on average (9 too high), and gave no value for 1 more. Our limit for passing is 20%. Vacancies, formation energies and compounds' faces are unchecked.", "our_tests": "In r²SCAN, on pure metals, larger slabs moved 47 defects' easiest barriers on average by 5% of their mean size (0.29 eV at most, and 8 by over 10%), their formation energies by 10% (0.22 eV, and 22), and 39 activation energies by 4% (0.28 eV, and 7). Denser k-points moved barriers and activation energies by under 1% on average, and δD's prefactor by up to twofold. Compounds' faces weren't tested so. A search can miss a lower form or route. ", "about": "As this defect travels it carries 1 Si atom with it. A migration barrier is the highest saddle of the lowest route found on which the defect advances without end, over the lowest form that has the same atoms, which needn't lie on that route. How much it carries depends on its number too, so the activation energy adds its formation energy, with atoms taken from or given to the bulk. That is an effective energy at 300 °C, with the chemical potentials that the bulk's single defects set at the exact composition. δD is its number per area in equilibrium, with its vibrations' entropy, times its diffusion coefficient and an atom's volume, on a terrace with no steps or thermal expansion. Neither δD nor the activation energy is given where it forms for under 0.15 eV in this slab, since a face with so cheap a defect wouldn't stay as it was cut. Rates are from classical harmonic transition-state theory, with the forms in equilibrium with each other, and are poor for barriers under about 0.15 eV. All methods use r²SCAN's vibrations of all the free atoms, in which any mode under 0.5 THz counts as that, but for a saddle's unstable one. Diffusion is that of a walk on the listed hops. A hop with no prefactor of its own takes that of r²SCAN's limiting one, and a form with no vibrations of its own takes the entropy of r²SCAN's lowest. The walk's count of parallel paths can be threefold off. The temperatures stand for a working chip, an accelerated test and the hottest step in making its wiring, at zero pressure. The current's force isn't calculated here. Lengths are in Å, volumes in Å³, charges in e and moments in μB. Bader charges are rough, and are left out where the program found their basins unstable.", "search": {"about": "The potential tried the extra atom's hops, alone and in exchange with a neighbour. The defect could have at most two further misplaced atoms or empty sites, within about 5 Å, and no deeper than 1.6 Å. That width left out its displaced neighbours. A second search, from another seed, went on from the first. It sought no saddle over 7 eV. r²SCAN screened the likely hops by single points, and refined the lowest routes by climbing-image elastic bands.", "on the potential": {"forms": 11, "elastic bands": 191}, "in r²SCAN": {"single points": 16, "relaxations": 4, "elastic bands": 3}}, "effective formation energy of its lowest form, eV": {"PBEsol": 0.7, "RPBE": 0.8}, "supercell": [[11.0834, 6.2696, 0.0], [0.0, 12.5393, 0.0], [0.0, 0.0, 23.0]], "top layers of the clean face, in r²SCAN": {"Si": {"mean Bader charge": 1.42}, "Ir": {"mean Bader charge": -1.4}}, "forms, with energies over each method's lowest": [{"form": 1, "energy, eV": {"r²SCAN": 0.0, "PBEsol": 0.0, "RPBE": 0.0}, "in r²SCAN": {"parts": [{"part": "Si adatom", "height over the top": 0.74, "straight beneath": "no atom", "neighbours": {"Ir": "1 at 2.39, 1 at 2.70, 1 at 2.72, 1 at 2.74", "Si": "1 at 2.40, 1 at 2.50, 1 at 2.63"}, "Bader charge": 0.55}], "structure": {"elements, in order": "Si16Ir16Si33Ir32", "positions": [[1.0057, 2.7386, 6.5], [3.7766, 12.9355, 6.5], [4.536, 3.531, 8.1267], [1.7651, 5.8735, 8.1267], [1.0057, 9.0083, 6.5], [3.7766, 6.6659, 6.5], [4.536, 9.8006, 8.1267], [1.7651, 12.1431, 8.1267], [6.5474, 9.0083, 6.5], [9.3183, 6.6659, 6.5], [10.0777, 9.8006, 8.1267], [7.3068, 12.1431, 8.1267], [6.5474, 15.2779, 6.5], [9.3183, 12.9355, 6.5], [10.0777, 16.0703, 8.1267], [7.3068, 5.8735, 8.1267], [0.0076, 4.9826, 6.5], [2.7785, 4.4218, 6.5], [11.0758, 7.5567, 8.1267], [2.7632, 1.8478, 8.1267], [0.0076, 11.2523, 6.5], [2.7785, 10.6915, 6.5], [11.0758, 13.8263, 8.1267], [2.7632, 8.1175, 8.1267], [5.5493, 11.2523, 6.5], [8.3202, 10.6915, 6.5], [5.5341, 7.5567, 8.1267], [8.3049, 8.1175, 8.1267], [5.5493, 4.9826, 6.5], [8.3202, 16.9611, 6.5], [5.5341, 13.8263, 8.1267], [8.3049, 14.3871, 8.1267], [1.0056, 2.746, 9.7793], [3.7617, 12.9306, 9.7859], [4.5432, 3.5777, 11.4239], [1.7406, 5.882, 11.3927], [1.0014, 2.7683, 12.9782], [3.7799, 12.9002, 13.0434], [4.465, 3.3746, 14.8024], [1.5759, 5.938, 14.6154], [0.9828, 9.0346, 9.758], [3.7772, 6.6357, 9.7373], [4.5108, 9.8502, 11.4006], [1.7668, 12.0692, 11.4418], [1.0872, 8.9392, 13.0932], [3.7634, 6.8255, 12.9457], [4.5019, 9.5927, 14.6123], [1.6859, 12.286, 14.5948], [6.5397, 9.0403, 9.7506], [9.3112, 6.6412, 9.7705], [10.0495, 9.8142, 11.3909], [7.2795, 12.1157, 11.3991], [6.4831, 8.9566, 13.0096], [9.3073, 6.6359, 12.984], [9.9923, 9.6357, 14.5423], [7.2404, 12.2845, 14.5522], [6.5375, 15.2882, 9.7758], [9.3113, 12.924, 9.7784], [10.0766, 16.079, 11.4112], [7.2662, 5.8299, 11.3974], [6.4903, 15.2985, 13.0403], [9.3021, 12.9017, 13.002], [10.0342, 15.9124, 14.557], [7.3236, 5.9994, 14.5763], [3.9596, 5.665, 15.3014], [11.0715, 11.241, 9.7561], [2.7598, 4.4333, 9.7975], [11.0734, 7.5126, 11.3554], [2.7623, 1.8675, 11.4065], [11.036, 11.1964, 13.1454], [2.7584, 4.5394, 13.1146], [10.9781, 7.5548, 14.3828], [2.6516, 1.8699, 14.3991], [11.0736, 17.5087, 9.7659], [2.7599, 10.7172, 9.7277], [11.0767, 13.8081, 11.3618], [2.7582, 8.188, 11.2424], [11.0556, 17.46, 13.1482], [2.7345, 10.6687, 13.2702], [10.9712, 13.8051, 14.4629], [2.7011, 7.9965, 14.7027], [5.5306, 11.2529, 9.752], [8.3028, 10.6988, 9.7537], [5.5186, 7.5269, 11.2946], [8.2863, 8.1257, 11.3389], [5.4832, 11.162, 13.2052], [8.2501, 10.7119, 13.1337], [5.429, 7.4358, 14.6638], [8.1757, 8.1136, 14.3875], [5.5342, 4.9656, 9.7285], [8.3042, 16.9642, 9.7579], [5.5252, 13.8059, 11.3623], [8.294, 14.4122, 11.3614], [5.4868, 4.9426, 13.198], [8.2687, 16.9875, 13.148], [5.4367, 13.8197, 14.4542], [8.2133, 14.3796, 14.3958]]}}}, {"form": 2, "energy, eV": {"r²SCAN": 0.03, "PBEsol": 0.18, "RPBE": 0.01}, "in r²SCAN": {"parts": [{"part": "Si adatom", "height over the top": 1.89, "straight beneath": "no atom", "neighbours": {"Ir": "1 at 2.34, 1 at 2.39", "Si": "1 at 2.40"}}], "its vibrations' entropy over form 1's, in k": -1.8, "its share of these defects at 300 °C": 0.08}}], "hops, with energies likewise": [{"hop": 1, "from form": 1, "to form": 2, "moves": ["Si goes 2.83 Å"], "saddle, eV": {"r²SCAN": 0.37, "PBEsol": 0.45, "RPBE": 0.33}}, {"hop": 2, "from form": 2, "to form": 1, "moves": ["Si goes 3.29 Å"], "saddle, eV": {"r²SCAN": 0.72, "PBEsol": 0.83, "RPBE": 0.63}, "r²SCAN Vineyard prefactor from form 1, THz": 0.82}, {"hop": 3, "from form": 1, "to form": 2, "moves": ["Si goes 2.32 Å, from off the sites to Si's site", "Si goes 2.18 Å, from Si's site to off the sites"], "saddle, eV": {"r²SCAN": 1.0, "PBEsol": 1.02, "RPBE": 0.89}, "r²SCAN Vineyard prefactor from form 1, THz": 7.4}], "directions": {"along [100]": {"the hops in one period of r²SCAN's route, each in some orientation and sense": [2, 1, 2, 1], "limiting hop": {"r²SCAN": 2, "PBEsol": 2, "RPBE": 2}, "migration barrier, eV": {"r²SCAN": 0.72, "PBEsol": 0.83, "RPBE": 0.63, "spread": "0.20 eV, or 27% of their mean size"}, "activation energy, with its formation, eV": {"r²SCAN": 1.58, "PBEsol": 1.54, "RPBE": 1.43, "spread": "0.15 eV, or 10% of their mean size"}, "rates": {"r²SCAN unstable mode, i THz": 3.1, "r²SCAN Vineyard prefactor from form 1, in the fixed cell, THz": 0.82, "log10 of the passages over one such saddle each way, per second, over the number of defects in the lowest form": {"100 °C": {"r²SCAN": 2.2, "PBEsol": 0.7, "RPBE": 3.4, "spread": 2.7}, "300 °C": {"r²SCAN": 5.6, "PBEsol": 4.6, "RPBE": 6.3, "spread": 1.7}, "400 °C": {"r²SCAN": 6.5, "PBEsol": 5.7, "RPBE": 7.2, "spread": 1.5}}}, "log10 of the defect's own diffusion coefficient at 300 °C, in cm²/s": {"r²SCAN": -9.6, "PBEsol": -10.5, "RPBE": -8.8}, "log10 of δD, in cm³/s": {"100 °C": {"r²SCAN": -31.8, "PBEsol": -31.3, "RPBE": -29.8, "spread": 2.0}, "300 °C": {"r²SCAN": -24.3, "PBEsol": -24.0, "RPBE": -23.0, "spread": 1.3}, "400 °C": {"r²SCAN": -22.3, "PBEsol": -22.0, "RPBE": -21.2, "spread": 1.1}}, "limiting saddle, in r²SCAN": {"moving atoms": [{"element": "Si", "off the straight line": 0.62, "neighbours": {"Ir": "1 at 2.27, 1 at 3.24", "Si": "1 at 2.37"}, "Bader charge": 0.73}], "structure": {"elements, in order": "Si16Ir16Si33Ir32", "positions": [[1.0057, 2.7386, 6.5], [3.7766, 12.9355, 6.5], [4.536, 3.531, 8.1267], [1.7651, 5.8735, 8.1267], [1.0057, 9.0083, 6.5], [3.7766, 6.6659, 6.5], [4.536, 9.8006, 8.1267], [1.7651, 12.1431, 8.1267], [6.5474, 9.0083, 6.5], [9.3183, 6.6659, 6.5], [10.0777, 9.8006, 8.1267], [7.3068, 12.1431, 8.1267], [6.5474, 15.2779, 6.5], [9.3183, 12.9355, 6.5], [10.0777, 16.0703, 8.1267], [7.3068, 5.8735, 8.1267], [0.0076, 4.9826, 6.5], [2.7785, 4.4218, 6.5], [11.0758, 7.5567, 8.1267], [2.7632, 1.8478, 8.1267], [0.0076, 11.2523, 6.5], [2.7785, 10.6915, 6.5], [11.0758, 13.8263, 8.1267], [2.7632, 8.1175, 8.1267], [5.5493, 11.2523, 6.5], [8.3202, 10.6915, 6.5], [5.5341, 7.5567, 8.1267], [8.3049, 8.1175, 8.1267], [5.5493, 4.9826, 6.5], [8.3202, 16.9611, 6.5], [5.5341, 13.8263, 8.1267], [8.3049, 14.3871, 8.1267], [1.0031, 2.7561, 9.7684], [3.7682, 12.9185, 9.7715], [4.5324, 3.5747, 11.4036], [1.7498, 5.8623, 11.3989], [0.9919, 2.7612, 12.9787], [3.7525, 12.9195, 13.0002], [4.4805, 3.3782, 14.5666], [2.8404, 6.9703, 16.4086], [0.9978, 9.0283, 9.7652], [3.773, 6.6503, 9.7634], [4.5152, 9.8275, 11.3965], [1.7563, 12.1029, 11.4037], [0.9962, 9.0101, 13.0151], [3.7722, 6.6689, 13.0034], [4.5109, 9.6873, 14.555], [1.7042, 12.2963, 14.5742], [6.542, 9.0295, 9.7629], [9.3119, 6.644, 9.7669], [10.0578, 9.8204, 11.3846], [7.2942, 12.1232, 11.3938], [6.5096, 8.9819, 13.007], [9.2943, 6.6557, 12.999], [10.0165, 9.6546, 14.5368], [7.2618, 12.2856, 14.5514], [6.5411, 15.2956, 9.7689], [9.3129, 12.9218, 9.7705], [10.0634, 16.1027, 11.4049], [7.2848, 5.8326, 11.4001], [6.5376, 15.2964, 13.0083], [9.317, 12.9242, 13.0117], [10.0452, 15.9003, 14.5569], [7.2574, 6.0168, 14.5726], [1.666, 5.8758, 14.664], [11.0772, 11.2461, 9.7446], [2.7644, 4.4384, 9.76], [11.0718, 7.5241, 11.3427], [2.7602, 1.8757, 11.3479], [11.0429, 11.2111, 13.1215], [2.7454, 4.4683, 13.1013], [10.9774, 7.5636, 14.3987], [2.6565, 1.8666, 14.4084], [11.0753, 17.5128, 9.7527], [2.7632, 10.7006, 9.7365], [11.0713, 13.8054, 11.3455], [2.7573, 8.1576, 11.3399], [11.0432, 17.4827, 13.1641], [2.7269, 10.731, 13.1797], [11.0198, 13.793, 14.4273], [2.7149, 8.1486, 14.4689], [5.5348, 11.2467, 9.7553], [8.3055, 10.7002, 9.7522], [5.5318, 7.5261, 11.3222], [8.2981, 8.1325, 11.3354], [5.5101, 11.2081, 13.1328], [8.2692, 10.7223, 13.1359], [5.4197, 7.5403, 14.5336], [8.1869, 8.1216, 14.4211], [5.5361, 4.9729, 9.7348], [8.3058, 16.9669, 9.746], [5.5284, 13.8096, 11.3503], [8.2998, 14.4166, 11.351], [5.507, 4.9562, 13.1861], [8.2786, 16.9997, 13.1597], [5.4376, 13.8145, 14.4017], [8.2171, 14.3874, 14.4193]]}}}, "across [100]": {"the hops in one period of r²SCAN's route, each in some orientation and sense": [3, 1], "limiting hop": {"r²SCAN": 3, "PBEsol": 3, "RPBE": 3}, "migration barrier, eV": {"r²SCAN": 1.0, "PBEsol": 1.02, "RPBE": 0.89, "spread": "0.13 eV, or 14% of their mean size"}, "activation energy, with its formation, eV": {"r²SCAN": 1.87, "PBEsol": 1.72, "RPBE": 1.69, "spread": "0.18 eV, or 10% of their mean size"}, "rates": {"r²SCAN unstable mode, i THz": 4.7, "r²SCAN Vineyard prefactor from form 1, in the fixed cell, THz": 7.4, "log10 of the passages over one such saddle each way, per second, over the number of defects in the lowest form": {"100 °C": {"r²SCAN": -0.7, "PBEsol": -0.9, "RPBE": 0.9, "spread": 1.8}, "300 °C": {"r²SCAN": 4.0, "PBEsol": 3.9, "RPBE": 5.1, "spread": 1.2}, "400 °C": {"r²SCAN": 5.4, "PBEsol": 5.2, "RPBE": 6.2, "spread": 1.0}}}, "log10 of the defect's own diffusion coefficient at 300 °C, in cm²/s": {"r²SCAN": -10.4, "PBEsol": -10.5, "RPBE": -9.4}, "log10 of δD, in cm³/s": {"100 °C": {"r²SCAN": -34.0, "PBEsol": -32.1, "RPBE": -31.6, "spread": 2.4}, "300 °C": {"r²SCAN": -25.2, "PBEsol": -24.0, "RPBE": -23.6, "spread": 1.6}, "400 °C": {"r²SCAN": -22.8, "PBEsol": -21.8, "RPBE": -21.4, "spread": 1.4}}, "limiting saddle, in r²SCAN": {"moving atoms": [{"element": "Si", "off the straight line": 0.11, "neighbours": {"Ir": "1 at 2.34, 1 at 2.42", "Si": "1 at 2.41, 1 at 2.95"}, "Bader charge": 0.76}, {"element": "Si", "off the straight line": 0.11, "neighbours": {"Ir": "1 at 2.29, 1 at 2.34", "Si": "1 at 2.41"}, "Bader charge": 0.85}], "structure": {"elements, in order": "Si16Ir16Si33Ir32", "positions": [[1.0057, 2.7386, 6.5], [3.7766, 12.9355, 6.5], [4.536, 3.531, 8.1267], [1.7651, 5.8735, 8.1267], [1.0057, 9.0083, 6.5], [3.7766, 6.6659, 6.5], [4.536, 9.8006, 8.1267], [1.7651, 12.1431, 8.1267], [6.5474, 9.0083, 6.5], [9.3183, 6.6659, 6.5], [10.0777, 9.8006, 8.1267], [7.3068, 12.1431, 8.1267], [6.5474, 15.2779, 6.5], [9.3183, 12.9355, 6.5], [10.0777, 16.0703, 8.1267], [7.3068, 5.8735, 8.1267], [0.0076, 4.9826, 6.5], [2.7785, 4.4218, 6.5], [11.0758, 7.5567, 8.1267], [2.7632, 1.8478, 8.1267], [0.0076, 11.2523, 6.5], [2.7785, 10.6915, 6.5], [11.0758, 13.8263, 8.1267], [2.7632, 8.1175, 8.1267], [5.5493, 11.2523, 6.5], [8.3202, 10.6915, 6.5], [5.5341, 7.5567, 8.1267], [8.3049, 8.1175, 8.1267], [5.5493, 4.9826, 6.5], [8.3202, 16.9611, 6.5], [5.5341, 13.8263, 8.1267], [8.3049, 14.3871, 8.1267], [0.9962, 2.7483, 9.7704], [3.7618, 12.9221, 9.7737], [4.5153, 3.4931, 11.3779], [1.7167, 5.9097, 11.3605], [0.9856, 2.7426, 12.99], [3.8066, 12.9188, 13.0207], [4.3364, 2.4328, 16.0502], [1.7143, 5.9828, 14.5206], [0.9932, 9.0356, 9.7597], [3.7753, 6.6486, 9.7538], [4.5298, 9.8498, 11.405], [1.7607, 12.0783, 11.4308], [1.0208, 9.0284, 13.0285], [3.7869, 6.7281, 12.9555], [4.4962, 9.5686, 14.6256], [1.7076, 12.3275, 14.5878], [6.5422, 9.0478, 9.7519], [9.3228, 6.6518, 9.7595], [10.0539, 9.8141, 11.3955], [7.2822, 12.0918, 11.4171], [6.4837, 8.9305, 13.049], [9.3201, 6.6582, 13.0013], [10.026, 9.6604, 14.5623], [7.2804, 12.2663, 14.5898], [6.5489, 15.278, 9.7763], [9.3013, 12.9255, 9.7809], [10.07, 16.108, 11.3987], [7.3244, 5.878, 11.3661], [6.4651, 15.3326, 13.0493], [9.2933, 12.8961, 12.9935], [10.0285, 15.9058, 14.5378], [7.3237, 6.0013, 14.568], [4.3034, 4.5246, 14.8524], [11.0689, 11.249, 9.7658], [2.759, 4.4254, 9.8116], [11.0681, 7.5143, 11.3431], [2.7434, 1.8445, 11.3949], [11.0649, 11.202, 13.126], [2.7695, 4.4566, 12.9879], [10.9942, 7.5643, 14.4317], [2.7294, 1.8795, 14.4422], [11.0822, 17.5165, 9.7359], [2.7659, 10.7028, 9.7398], [11.0601, 13.8289, 11.3526], [2.7557, 8.1716, 11.3217], [11.0536, 17.491, 13.1499], [2.7468, 10.7376, 13.2443], [10.9772, 13.8073, 14.3855], [2.67, 8.0758, 14.474], [5.534, 11.255, 9.7411], [8.306, 10.6996, 9.7513], [5.5289, 7.5621, 11.2906], [8.2951, 8.1365, 11.3398], [5.5019, 11.1423, 13.2227], [8.2724, 10.7056, 13.1695], [5.4067, 7.3916, 14.5753], [8.2064, 8.1137, 14.4168], [5.5414, 4.9605, 9.774], [8.3134, 16.9663, 9.7508], [5.5231, 13.7719, 11.37], [8.2866, 14.4121, 11.3649], [5.5375, 4.9956, 12.9196], [8.2767, 16.9957, 13.1265], [5.485, 13.7926, 14.4586], [8.1974, 14.3845, 14.3881]]}}}}, "for reference, copper's adatom on (111), calculated alike": {"migration barrier, eV": {"r²SCAN": 0.05, "PBEsol": 0.05, "RPBE": 0.05}, "activation energy, with its formation, eV": {"r²SCAN": 0.94, "PBEsol": 0.99, "RPBE": 0.75}}, "doubts": ["Some of these results are doubtful; see the notes after them."], "notes_on_the_results": {"doubts": ["In r²SCAN the Ir adatom on (010) forms for under 0.15 eV, so in equilibrium this face wouldn't stay as it was cut.", "The crystal distorts easily: one vacancy or antisite can shift half of the bulk cell's atoms by about 0.05 Å or more, so its defects' energies and entropies may depend on the cell more than most crystals' do."]}, "run_times": ["r²SCAN relaxation of the crystal, and its stresses in each functional, in the DFT code (8 atoms): 102 s on 16 vCPUs (AMD EPYC).", "r²SCAN relaxation of the clean face in the DFT code (24 atoms): 34 s on 16 vCPUs (AMD EPYC).", "r²SCAN relaxation, 5 runs (96 to 97 atoms): 9 to 19 s each on one H100.", "r²SCAN single point, with a search for lower electronic states, in the DFT code, 6 runs (96 to 97 atoms): 36 to 59 s each on one H100.", "PBEsol single point, with a search for lower electronic states, in the DFT code, 6 runs (96 to 97 atoms): 15 to 29 s each on one H100.", "RPBE single point, with a search for lower electronic states, in the DFT code, 6 runs (96 to 97 atoms): 15 to 19 s each on one H100.", "r²SCAN vibrations in the DFT code (96 atoms): 103 s on one H100.", "search for forms and paths on a learned potential (97 atoms): 1,053 s on 16 vCPUs (Intel Xeon).", "r²SCAN single points on proposed structures in the DFT code, 3 runs (97 atoms): 406 to 509 s each on 16 vCPUs (Intel Xeon).", "r²SCAN climbing-image elastic band in the DFT code, 3 runs (97 atoms): 686 to 718 s each on 16 vCPUs (AMD EPYC).", "r²SCAN vibrations, for some of the atoms, in the DFT code, 15 runs (97 atoms): 142 to 161 s each on one H100.", "search for forms and paths on a learned potential (97 atoms): 914 s on 32 vCPUs (AMD EPYC).", "r²SCAN single points on proposed structures in the DFT code (97 atoms): 16 s on one H100."]}